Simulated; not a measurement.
{"formula": "CaPt3In2", "space_group": "P6/mmm", "property": "electric field gradients and quadrupole couplings", "method": {"name": "r²SCAN", "program": "dft", "known_error": "These runs use's own PAW data, which differ from the ground state's."}, "notes": ["The gradients are for atoms at rest. Vzz is the tensor's principal value of largest size. A coupling is the size of eQVzz/h, for the isotope's tabulated quadrupole moment Q (Stone, IAEA, INDC(NDS)-0833, 2021).", "Spin–orbit coupling is left out, which can move the gradients at and beside Pt and In. In our tests it moved some heavy elements' by next to nothing, and Bi's in Bi₂Se₃ by over half.", "We haven't compared a gradient at Pt with measurement, so the known error doesn't cover it."], "caution": "Some of these results are doubtful; see the notes after them.", "structure": {"cell": {"a": 5.729, "c": 4.29}, "sites": [["Ca", "1a", 0, 0, 0], ["Pt", "3g", 0.5, 0, 0.5], ["In", "2c", "1/3", "2/3", 0]], "relaxed_in": "r²SCAN", "starting_structure": "a calculated one from the Alexandria database"}, "values": {"sites": {"Ca": {"Vzz_1e21_V_per_m2": 0.58, "asymmetry": 0.0, "isotope": "43Ca", "quadrupole_coupling_size_MHz": 0.573, "highest_NQR_line_MHz": 0.123}, "Pt": {"Vzz_1e21_V_per_m2": -13.1, "asymmetry": 0.3, "Vzz_axis": "at right angles to c"}, "In": {"Vzz_1e21_V_per_m2": -14.0, "asymmetry": 0.0, "isotope": "115In", "quadrupole_coupling_size_MHz": 261, "highest_NQR_line_MHz": 43.5}}}, "ground_state": {"method": "r²SCAN", "program": "dft", "energy_above_hull_meV_per_atom": 95, "magnetic_order": "none"}, "notes_on_the_results": {"notes": ["By Löwdin's projections in the DFT code, Pt's d orbitals hold 9.11 electrons, and dxy + dx²−y² − (dxz + dyz)/2 − dz² is +0.14, with z along the axis of Vzz. These counts move charge from anions to cations, so they compare only between sites with like neighbours, and to about 0.03 electron. A positive imbalance makes Vzz more positive, but uneven p orbitals, which aren't counted, often outweigh it.", "The gradient at Pt is what is left of large parts that cancel.", "At Ca and In, a coarser mesh of k-points may change the gradient by up to a quarter, or by 0.04 × 10²¹ V/m² where it is small."]}, "run_times": {"this_property": ["r²SCAN single point with electric field gradients (6 atoms, 3,724 k-points): 35 s on 4 vCPUs (Intel Xeon).", "r²SCAN single point with electric field gradients on a coarser k-mesh as a check (6 atoms, 1,815 k-points): 16 s on 4 vCPUs (Intel Xeon).", "r²SCAN single point (6 atoms, 972 k-points): 17 s on 4 vCPUs (Intel Xeon).", "Together these used 4.5 vCPU-minutes."]}}